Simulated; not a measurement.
{"formula": "Ni7Rh2Cu", "space_group": "P-1", "property": "magnetocrystalline anisotropy and orbital moments", "method": {"name": "r²SCAN with spin–orbit coupling, in the projected form, by second variation, summed by tetrahedra, without the spins' canting", "program": "dft", "known_error": "On 20 ferromagnetic metals in our tests, given their measured structures and orders, it had the measured easy direction for 16 and the anisotropy constant within a factor of two for 10, but another order can reverse its sign. r²SCAN has no unique form for spins that can tilt. On 60 random magnets with small cells, in the DFT code but with smearing, older PAW data and coarser k-meshes, the spin–orbit part in its multicollinear form, which we trust less, differed from the projected form's by a median of 21%, and had the other sign for 6."}, "notes": ["The anisotropy field is 2K/M, the magnetic hardness is √(K/μ₀M²), and the bound on the energy product is for a coercivity as large as that field.", "The anisotropy is for 0 K, and includes the dipolar energy. We haven't tested the orbital moments against measurements.", "An element's sites are numbered as they come in the structure.", "The remaining notes are on the crystal's structure and ground state.", "r²SCAN can give a metal moments that are too large, or that the real one lacks, and can choose the wrong order."], "caution": "The crystal's structure or ground state is in some doubt; see the notes after the results.", "values": {"anisotropy_constant_MJ_per_m3": 0.27, "anisotropy_energy_meV_per_magnetic_atom": 0.021, "easy_axis": "[1 −0.13 −0.19]", "hard_axis": "[0.76 0.52 1]", "direction_is_clear_of_the_k_point_error": true, "anisotropy_field_T": 0.95, "magnetic_hardness_parameter": 0.82, "bound_on_the_energy_product_kJ_per_m3": 100, "spin_magnetisation_T": 0.71, "orbital_moments_μB": {"spins along [1 −0.13 −0.19]": {"Ni1": 0.064, "Ni2": 0.058, "Ni3": 0.05, "Ni4": 0.054, "Rh": 0.046, "Cu": 0.003}, "spins along [0.20 1 0.02]": {"Ni1": 0.059, "Ni2": 0.058, "Ni3": 0.048, "Ni4": 0.062, "Rh": 0.058, "Cu": 0.001}}}, "structure": {"cell": {"a": 4.362, "b": 4.373, "c": 6.703, "alpha": 108.86, "beta": 102.5, "gamma": 99.67}, "sites": [["Ni", "1a", 0, 0, 0], ["Ni", "2i", 0.2032, 0.4015, 0.3971], ["Ni", "2i", 0.2982, 0.6014, 0.1], ["Ni", "2i", 0.4075, 0.8014, 0.8044], ["Rh", "2i", 0.1052, 0.2064, 0.7059], ["Cu", "1f", 0.5, 0, 0.5]], "relaxed_in": "r²SCAN", "starting_structure": "a calculated one from the Alexandria database"}, "ground_state": {"method": "r²SCAN", "program": "dft", "energy_above_hull_meV_per_atom": 23, "magnetic_order": "ferromagnetic"}, "notes_on_the_results": {"notes": ["Spin–orbit coupling is added to the collinear state by second variation. In r²SCAN the spin moments within atomic spheres are Ni1 0.90, Ni2 0.85, Ni3 0.83, Ni4 0.86, Rh 0.73, Cu 0.06 μB. The magnetic atoms are taken to be those of Ni1, Ni2, Ni3, Ni4 and Rh.", "The easiest direction is [1 −0.13 −0.19]. Spins along [0.20 1 0.02] cost 0.0213 meV per magnetic atom more, and along [0.76 0.52 1], the hardest, 0.0493. The barrier between the first two is K = 0.269 MJ/m³, to within about 0.032 from the k-points and how they are summed.", "In meV per magnetic atom, the energy along [0.20 1 0.02] less that along [1 −0.13 −0.19] is made of +0.0202 from spin–orbit coupling in second variation with smearing, +0.0009 from removing the smearing and +0.0002 from the dipolar fields between the atoms (without a sample's shape). Half the change in each element's spin–orbit energy is Ni −0.0020, Rh +0.0246, Cu −0.0020. That splits what two elements cause together equally between them, and would add up to the first part if second order were exact.", "Orbital moments are means over a site's atoms, projected on orthogonalised (Löwdin) atomic orbitals, in second variation, and positive where parallel to the atom's spin.", "The dipolar part is summed over the spin density of the run without spin–orbit coupling. It leaves out each atom's field on itself, taking an atom to be all the points that lie nearest to it.", "In its projected form, r²SCAN sees the spin density only along the direction that is being tested, so a tilt of the spins away from that direction has no exchange field. Symmetry lets the spins cant when they lie along some of these directions. The projected form leaves out the energy of that canting, which can exceed the whole anisotropy, and reverse its sign.", "The finest k-mesh has 11,664 points. The directions' energies are summed on it by tetrahedra, which have no smearing but converge more slowly with the k-mesh. The density, the spin and orbital moments and the elements' shares have a Gaussian smearing of 0.1 eV. The PAW data and the cutoff, of 528 eV, are the defaults of the DFT code.", "The remaining notes are on the crystal's structure and ground state.", "The ground state leaves out spin–orbit coupling, which is strong on Rh, and can change or remove the moments, and with them the order and any gap."]}, "run_times": {"this_property": ["r²SCAN single point (10 atoms, 432 k-points, spin-polarised): 30 s on 16 vCPUs (Intel Xeon).", "NumPy and SciPy, dipolar sum over the spin density: 2 s on 16 vCPUs (Intel Xeon).", "r²SCAN single point with force-theorem magnetic anisotropy, continued from the converged state, 2 runs (10 atoms, 432 k-points, spin-polarised): 6.5 min (3,456-point k-mesh for the non-self-consistent bands) and 17 min (11,664-point k-mesh for the non-self-consistent bands) on 16 vCPUs (Intel Xeon).", "Together these used 6.4 vCPU-hours."]}}